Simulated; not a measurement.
{"subject": "A step of wet etching: the In–O bond of In(OH)₂(H₂O)–OGa(OH)₂(H₂O), attacked in water by HF with H₃O⁺, with 3 further water molecules", "context": "The cluster is a free molecule that stands for one site of an oxide of In, Ga, Zn or Sn, such as IGZO or ITO, with no lattice to hold it. A metal starts with at most four neighbours here, fewer than it has in many solids, and so may react far more easily than its film. Its levels include its uptake of water, which is taken to be fast, so they aren't like for like with a nonmetal's. It can take up only the case's own few waters, which it shares with any second metal, so it may still have too few. The etchant is met in acidified HF. Clusters and etchants are crossed systematically, so this needn't be a workable etch, and one step's rate isn't a film's etch rate.", "cluster_smiles": "[OH][Ga]([OH])(<-[OH2])[O:2][In:1]([OH])([OH])<-[OH2]", "etchant_smiles": "[FH:3].[OH3+]", "numbered_atoms": "1 is the centre, 2 leaves it, and 3 or an atom like it attacks. Protons on N, O, S and halogens are free to move, so the names are of the starting forms.", "total_charge": 1, "method": {"search": "A learned potential (OrbMol-v2), with a correction for the solvent that we fitted to DFT, searched at random for the complexes, intermediates and saddles, with protons passing directly or by way of the other molecules. It kept only paths on which the named etchant breaks the named bond, though a water may bind the centre too, and which leave the cluster's other bonds whole. So an attack by another of the molecules, on another bond or on a capping group may be faster. It also left out structures with a further bridge to a metal, which can be much lower. Most of that search ran on a quicker network that we taught to copy the potential, which then refined the lowest. A second search tried more of the waters on each metal, and other ways of sharing them and their protons, at the minima and saddles of the likelier paths, and a third did so again at those that then seemed to decide the barrier. DFT converged those that seemed clearly lower, and ωB97M-V chose among them. B3LYP-D4 binds each of a metal's ligands about 10 kJ/mol more weakly than ωB97M-V. That, and its liking for H₃O⁺, were then allowed for in choosing those forms, the paths and the side wells. All structures are closed shells, so no path by way of radicals, or of the solid's own electrons and holes, was searched.", "structures_and_vibrations": "B3LYP-D4 in PySCF, in a C-PCM continuum of water with SMD's radii (but at least 2 Å for metals), then converged the lowest candidates, followed each saddle downhill to both its ends by relaxations in short steps, and gave the vibrations, by differences of its forces. Its basis is def2-SVP on H to F, and def2-TZVP on heavier atoms without the main groups' f functions, with diffuse functions on N, chalcogens and halogens. Every structure, vibration and energy here is from DFT or beyond. ", "energies": "Final energies are single points by PySCF, in the def2-TZVPD basis with density fitting, in SMD's continuum of water at 25 °C, with SMD18's radii for Br and I and at least 2 Å for each metal. Elements past Kr have def2's scalar-relativistic core potentials, and there is no other relativity, no spin–orbit coupling and no counterpoise correction. The second continuum is C-PCM, with 1.2 times the van der Waals radii (1.32 Å for H, and at least 2.4 Å for metals) and no surface tensions. The values in a vacuum are on the same structures. There most ions with two or more negative charges don't bind their last electrons, which only the basis holds in. CCSD(T) is a composite estimate of its basis limit in a vacuum, with ωB97M-V's solvation energy added: Hartree–Fock in quadruple zeta, MP2's correlation extrapolated from triple and quadruple zeta (both by PySCF), and Psi4's DLPNO-CCSD(T) less its local MP2 in triple zeta, with its normal cut-offs, but for a tight one on pairs and looser ones on triples. The bases are jun-cc-pV(n+d)Z for H, B to F and Al to Cl, cc-pwCVnZ for the d block, and aug-cc-pwCVnZ less its highest diffuse shell for the heavier p block, with core potentials from Cu on. The d block's outer cores and the heavier p block's d shells are correlated, and other cores are frozen. On 14 small reactions of ours, the local approximation was 0.014 eV (0.6% of their mean size) from canonical CCSD(T) on average, and at most 0.04 eV (3%), and bound every complex a little too weakly.", "charges_and_bond_orders": "Charges, Wiberg's bond orders (both in intrinsic atomic orbitals) and frontier levels are ωB97M-V's in SMD. Atoms are numbered by their lines in that point's own structure, and angles are in degrees.", "free_energies": "A free energy adds to each method's energy the zero-point and thermal terms of a rigid rotor and harmonic oscillator, with Grimme's free-rotor entropy for soft modes, at 1 mol/L. Each state is the lowest arrangement that was found for it, with no symmetry number or entropy of conformers, so values are for one bond. Changes of conformer and of hydrogen bonds, the moves of protons away from an intermediate's centre or within the reactants' and products' complexes, and a metal's uptake of water are all taken to be fast.", "barriers_and_rates": "The barrier is the largest rise in free energy along the path, from the separate reactants, their complex, or any intermediate that is reached before that rise's top. B3LYP-D4, with estimated thermal terms, judges which minima off the path are so reached. But where such a minimum seemed deep enough to raise the barrier, and its way in lay within about 30 kJ/mol of that top, ωB97M-V at 25 °C settles it for all methods. Every method's barrier is along the path that is lowest by ωB97M-V, which needn't be its own lowest. Rates are Eyring's, with no tunnelling or recrossing. The continuum is that of pure water at 25 °C at every temperature, which is a rough stand-in for a hot or concentrated bath, and its own entropy is counted in the energy. Bringing molecules together costs a gas's entropy here, so a barrier from the separate reactants probably grows too fast with temperature, by roughly 15 kJ/mol in 100 K, and these rates give no reliable activation energy."}, "known_errors": "These calculations missed their check against measurements, in every method. On 31 measured rates of molecules in water, ωB97M-V's barriers are 13 kJ/mol (17%) off on average, which is over a hundredfold in rate. It orders 49 of 53 clearly different pairs of molecules' rates rightly, but its differences are about as far off as the measured ones are large. Against 19 etch rates of Si, Ge and their compounds, each taken as one site's barrier, it's 27 kJ/mol (30%) off, and orders only 16 of 21 clear pairs rightly, so it doesn't predict selectivities. Its 22 activation energies are 30 kJ/mol (51%) too low on average. No molecule tested an oxidation, fluoride's attack on Si, or any bond of Si or Ge but Si–O, and nothing tested HfO₂, ZrO₂, a low-k film or any III–V compound but AlN. For metals, ωB97M-V's barriers are 15 kJ/mol (29%) too low on average for eight exchanges on dissolved Al and Ga. Against nine etch rates of metals' oxides they are 44 (54%) too low, and order only 8 of 14 clear pairs rightly. In our own tests, three new searches in place of the one, with an earlier and less thorough way of following them up, moved 102 barriers by 4 kJ/mol (6%) on average, 13 of them by over 10, and by at most 26. Converging and vibrating the structures again in a triple-zeta basis on every atom moved 21 smaller cases' barriers by 1.2 kJ/mol (1.4%) on average, and by at most 4. The forces leave out the grid's response. Adding it, on a finer grid, moved 34 structures' free energies by 0.3 kJ/mol on average (0.4% of a typical barrier), and by at most 3.", "separate_reactants": {"about": "The zero of every level is the cluster alone at 1 mol/L, and the etchant together with its waters at 1 mol/L, each in the continuum. That leaves out the coming together of HF and H₃O⁺ from a dilute bath, whose free energy is +21 kJ/mol by ωB97M-V at 1 mol/L, from three waters round each. The cluster's form has OH(Ga) and OH(Ga)(In) in place of the named form's O(Ga)(In) and OH₂(Ga), since none was found that is clearly lower by ωB97M-V. Its metal has taken up no more water there, so the other levels include any that it then binds.", "cluster": {"centre": "In6", "centre's_charge": 1.69, "centre's_neighbours": [{"atoms": "In6–O5", "group": "OH(Ga), which leaves", "length_ang": 2.148, "bond_order": 0.37, "charge": -0.87, "hydrogen_bonds_accepted": 0}, {"atoms": "In6–O7", "group": "OH", "length_ang": 2.02, "bond_order": 0.67, "charge": -0.96, "hydrogen_bonds_accepted": 0, "angle_from_the_leaving_atom": 115}, {"atoms": "In6–O8", "group": "OH", "length_ang": 2.031, "bond_order": 0.64, "charge": -1.0, "hydrogen_bonds_accepted": 0, "angle_from_the_leaving_atom": 100}, {"atoms": "In6–O9", "group": "OH₂", "length_ang": 2.21, "bond_order": 0.32, "charge": -0.75, "hydrogen_bonds_accepted": 0, "angle_from_the_leaving_atom": 90}], "highest_filled_eV": -10.788, "lowest_empty_eV": -0.016}, "etchant_with_its_waters": {"molecules": "HF + H₃O⁺ + 3 H₂O", "highest_filled_eV": -12.274, "imaginary_modes_counted_as_real_per_cm": ["30i"]}}, "mechanism": "binding first: the metal takes a new group, beside its waters or in place of one, and the bond breaks afterwards", "lowest_path_found": [{"point": "the reactants' complex", "molecules": "GaInH₁₄O₉²⁺ + F⁻ + 2 H₂O", "free_energy_at_25_C_kJ_per_mol": {"ωB97M-V": -117.1, "PBE0-D3(BJ)": -103.9, "r²SCAN-D4": -117.6, "LC-ωPBE-D3(BJ)": -110.8, "ωB97M-V in C-PCM": -124.9}, "energy_without_thermal_terms_by_ωB97M-V_kJ_per_mol": -202.9, "centre": "In6", "centre's_charge": 1.66, "centre's_neighbours": [{"atoms": "In6–O5", "group": "OH(Ga), which leaves", "length_ang": 2.165, "bond_order": 0.37, "charge": -0.85, "hydrogen_bonds_accepted": 0}, {"atoms": "In6–O7", "group": "OH₂", "length_ang": 2.203, "bond_order": 0.34, "charge": -0.73, "hydrogen_bonds_accepted": 0, "angle_from_the_leaving_atom": 87}, {"atoms": "In6–O8", "group": "OH₂", "length_ang": 2.202, "bond_order": 0.34, "charge": -0.74, "hydrogen_bonds_accepted": 0, "angle_from_the_leaving_atom": 176}, {"atoms": "In6–O9", "group": "OH₂", "length_ang": 2.196, "bond_order": 0.34, "charge": -0.73, "hydrogen_bonds_accepted": 0, "angle_from_the_leaving_atom": 94}, {"atoms": "In6–O12", "group": "OH₂", "length_ang": 2.236, "bond_order": 0.31, "charge": -0.73, "hydrogen_bonds_accepted": 0, "angle_from_the_leaving_atom": 94}, {"atoms": "In6–O13", "group": "OH₂", "length_ang": 2.191, "bond_order": 0.34, "charge": -0.75, "hydrogen_bonds_accepted": 0, "angle_from_the_leaving_atom": 88}]}, {"point": "saddle 1", "what": "Between the two ends of its descents, In6–F10 forms.", "unstable_mode_per_cm": "125i", "that_mode_mostly_changes": ["In6–F10"], "free_energy_at_25_C_kJ_per_mol": {"ωB97M-V": -87.3, "PBE0-D3(BJ)": -67.1, "r²SCAN-D4": -87.3, "LC-ωPBE-D3(BJ)": -75.2, "ωB97M-V in C-PCM": -104.1}, "energy_without_thermal_terms_by_ωB97M-V_kJ_per_mol": -176.2, "centre": "In6", "centre's_charge": 1.65, "centre's_neighbours": [{"atoms": "In6–O5", "group": "OH(Ga), which leaves", "length_ang": 2.2, "bond_order": 0.34, "charge": -0.85, "hydrogen_bonds_accepted": 0}, {"atoms": "In6–O7", "group": "OH₂", "length_ang": 2.264, "bond_order": 0.29, "charge": -0.74, "hydrogen_bonds_accepted": 0, "angle_from_the_leaving_atom": 78}, {"atoms": "In6–O8", "group": "OH₂", "length_ang": 2.268, "bond_order": 0.29, "charge": -0.73, "hydrogen_bonds_accepted": 0, "angle_from_the_leaving_atom": 155}, {"atoms": "In6–O9", "group": "OH₂", "length_ang": 2.194, "bond_order": 0.34, "charge": -0.73, "hydrogen_bonds_accepted": 0, "angle_from_the_leaving_atom": 92}, {"atoms": "In6–F10", "group": "F", "length_ang": 2.544, "bond_order": 0.17, "charge": -0.7, "hydrogen_bonds_accepted": 2, "angle_from_the_leaving_atom": 144}, {"atoms": "In6–O12", "group": "OH₂", "length_ang": 2.207, "bond_order": 0.33, "charge": -0.72, "hydrogen_bonds_accepted": 0, "angle_from_the_leaving_atom": 95}, {"atoms": "In6–O13", "group": "OH₂", "length_ang": 2.229, "bond_order": 0.32, "charge": -0.74, "hydrogen_bonds_accepted": 0, "angle_from_the_leaving_atom": 80}]}, {"point": "intermediate 1", "what": "an intermediate with the bond whole, and a new group other than water on the metal", "molecules": "GaInH₁₂O₈F⁺ + 3 H₂O", "free_energy_at_25_C_kJ_per_mol": {"ωB97M-V": -130.6, "PBE0-D3(BJ)": -113.5, "r²SCAN-D4": -126.5, "LC-ωPBE-D3(BJ)": -120.0, "ωB97M-V in C-PCM": -148.6}, "energy_without_thermal_terms_by_ωB97M-V_kJ_per_mol": -219.3, "centre": "In6", "centre's_charge": 1.65, "centre's_neighbours": [{"atoms": "In6–O5", "group": "OH(Ga), which leaves", "length_ang": 2.156, "bond_order": 0.37, "charge": -0.87, "hydrogen_bonds_accepted": 0}, {"atoms": "In6–O7", "group": "OH₂", "length_ang": 2.244, "bond_order": 0.3, "charge": -0.73, "hydrogen_bonds_accepted": 0, "angle_from_the_leaving_atom": 86}, {"atoms": "In6–O8", "group": "OH₂", "length_ang": 2.248, "bond_order": 0.3, "charge": -0.73, "hydrogen_bonds_accepted": 0, "angle_from_the_leaving_atom": 93}, {"atoms": "In6–O9", "group": "OH₂", "length_ang": 2.221, "bond_order": 0.32, "charge": -0.74, "hydrogen_bonds_accepted": 0, "angle_from_the_leaving_atom": 92}, {"atoms": "In6–F10", "group": "F", "length_ang": 2.043, "bond_order": 0.47, "charge": -0.71, "hydrogen_bonds_accepted": 0, "angle_from_the_leaving_atom": 173}, {"atoms": "In6–O12", "group": "OH₂", "length_ang": 2.236, "bond_order": 0.31, "charge": -0.74, "hydrogen_bonds_accepted": 0, "angle_from_the_leaving_atom": 83}]}, {"point": "saddle 2", "what": "Between the two ends of its descents, In6–O5 breaks.", "unstable_mode_per_cm": "91i", "that_mode_mostly_changes": ["O5–In6"], "free_energy_at_25_C_kJ_per_mol": {"ωB97M-V": -85.3, "PBE0-D3(BJ)": -64.6, "r²SCAN-D4": -82.5, "LC-ωPBE-D3(BJ)": -71.2, "ωB97M-V in C-PCM": -106.5}, "energy_without_thermal_terms_by_ωB97M-V_kJ_per_mol": -172.3, "centre": "In6", "centre's_charge": 1.64, "centre's_neighbours": [{"atoms": "In6–O5", "group": "OH(Ga), which leaves", "length_ang": 2.732, "bond_order": 0.13, "charge": -0.86, "hydrogen_bonds_accepted": 1}, {"atoms": "In6–O7", "group": "OH₂", "length_ang": 2.178, "bond_order": 0.35, "charge": -0.74, "hydrogen_bonds_accepted": 0, "angle_from_the_leaving_atom": 90}, {"atoms": "In6–O8", "group": "OH₂", "length_ang": 2.243, "bond_order": 0.31, "charge": -0.74, "hydrogen_bonds_accepted": 0, "angle_from_the_leaving_atom": 74}, {"atoms": "In6–O9", "group": "OH₂", "length_ang": 2.305, "bond_order": 0.26, "charge": -0.71, "hydrogen_bonds_accepted": 0, "angle_from_the_leaving_atom": 149}, {"atoms": "In6–F10", "group": "F", "length_ang": 2.036, "bond_order": 0.48, "charge": -0.7, "hydrogen_bonds_accepted": 0, "angle_from_the_leaving_atom": 88}, {"atoms": "In6–O12", "group": "OH₂", "length_ang": 2.256, "bond_order": 0.3, "charge": -0.75, "hydrogen_bonds_accepted": 0, "angle_from_the_leaving_atom": 60}, {"atoms": "In6–O13", "group": "OH₂", "length_ang": 2.305, "bond_order": 0.27, "charge": -0.73, "hydrogen_bonds_accepted": 0, "angle_from_the_leaving_atom": 138}]}, {"point": "the products' complex", "molecules": "InH₁₀O₅F²⁺ + GaH₄O₄⁻ + 2 H₂O", "free_energy_at_25_C_kJ_per_mol": {"ωB97M-V": -118.2, "PBE0-D3(BJ)": -105.2, "r²SCAN-D4": -118.1, "LC-ωPBE-D3(BJ)": -111.0, "ωB97M-V in C-PCM": -131.4}, "energy_without_thermal_terms_by_ωB97M-V_kJ_per_mol": -198.6, "centre": "In6", "centre's_charge": 1.66, "centre's_neighbours": [{"atoms": "In6–O5", "group": "OH(Ga), which leaves", "length_ang": 4.056, "bond_order": 0, "charge": -0.87, "hydrogen_bonds_accepted": 1}, {"atoms": "In6–O7", "group": "OH₂", "length_ang": 2.186, "bond_order": 0.35, "charge": -0.74, "hydrogen_bonds_accepted": 0}, {"atoms": "In6–O8", "group": "OH₂", "length_ang": 2.237, "bond_order": 0.31, "charge": -0.73, "hydrogen_bonds_accepted": 0}, {"atoms": "In6–O9", "group": "OH₂", "length_ang": 2.27, "bond_order": 0.27, "charge": -0.71, "hydrogen_bonds_accepted": 0}, {"atoms": "In6–F10", "group": "F", "length_ang": 2.049, "bond_order": 0.46, "charge": -0.71, "hydrogen_bonds_accepted": 0}, {"atoms": "In6–O12", "group": "OH₂", "length_ang": 2.204, "bond_order": 0.33, "charge": -0.74, "hydrogen_bonds_accepted": 0}, {"atoms": "In6–O13", "group": "OH₂", "length_ang": 2.184, "bond_order": 0.35, "charge": -0.75, "hydrogen_bonds_accepted": 0}]}], "barrier": {"at_25_C_kJ_per_mol": {"ωB97M-V": 45.3, "PBE0-D3(BJ)": 48.9, "r²SCAN-D4": 43.9, "LC-ωPBE-D3(BJ)": 48.8, "ωB97M-V in C-PCM": 42.1}, "range_over_the_methods_kJ_per_mol": 6.8, "that_range_as_percent_of_ωB97M-V's_barrier": 15, "by_ωB97M-V_it_runs": "from intermediate 1 to saddle 2", "its_parts_by_ωB97M-V_kJ_per_mol": {"energy_in_a_vacuum": 40.7, "the_continuum": 6.4, "zero_point_energy": -2.5, "thermal_enthalpy": -0.8, "minus_T_times_entropy": 1.6}, "the_same_rise_by_the_structures'_B3LYP-D4_kJ_per_mol": 50.6}, "rates": [{"celsius": 25, "barrier_by_ωB97M-V_kJ_per_mol": 45.3, "log10_of_the_rate_per_second_with_1_mol_per_L_of_etchant_with_its_parts_together": {"ωB97M-V": 4.9, "PBE0-D3(BJ)": 4.2, "r²SCAN-D4": 5.1, "LC-ωPBE-D3(BJ)": 4.2, "ωB97M-V in C-PCM": 5.4}}, {"celsius": 80, "barrier_by_ωB97M-V_kJ_per_mol": 45.6, "log10_of_the_rate_per_second_with_1_mol_per_L_of_etchant_with_its_parts_together": {"ωB97M-V": 6.1, "PBE0-D3(BJ)": 5.6, "r²SCAN-D4": 6.3, "LC-ωPBE-D3(BJ)": 5.6, "ωB97M-V in C-PCM": 6.6}}], "net_reaction": {"about": "That bond's reaction with the neutral reagent, between separate molecules in the continuum with no explicit water, each at 1 mol/L but for water, which is pure. The form of [OH][Ga]([OH])(<-[OH2])[O][In]([OH])([OH])<-[OH2] that is used has OH(Ga) and OH(Ga)(In) in place of the named form's O(Ga)(In) and OH₂(Ga), since none was found that is clearly lower by ωB97M-V. Against eight measured equilibria, ωB97M-V's net reactions are 28 kJ/mol (109%) too favourable for the four in which HF replaces a borate's OH, and 6 (47%) off on average for the rest. Against the NBS tables (Wagman et al., J. Phys. Chem. Ref. Data 11, Suppl. 2, 1982), ωB97M-V in SMD hydrates a lone HF 14 kJ/mol (43%) too weakly, and a water 4 kJ/mol (16%) too strongly, which by itself makes the side with HF too high.", "smiles": "F + [OH][Ga]([OH])(<-[OH2])[O][In]([OH])([OH])<-[OH2] >> [OH][Ga]([OH])([OH])<-[OH2] + [OH][In]([OH])(<-[OH2])[F]", "free_energy_at_25_C_kJ_per_mol": {"ωB97M-V": -8.8, "PBE0-D3(BJ)": -3.5, "r²SCAN-D4": -4.2, "LC-ωPBE-D3(BJ)": -9.8, "CCSD(T)": -8.9, "ωB97M-V in C-PCM": 1.9}, "energy_without_thermal_terms_by_ωB97M-V_kJ_per_mol": 20.1}, "other_saddles_or_held_points": {"about": "These are the structures' own B3LYP-D4 energies, with no thermal terms, above the reactants' complex. None is on the paths above.", "list": [{"between": ["intermediate 1", "an intermediate with the bond whole, and a new group other than water on the metal"], "is_a_saddle": true, "energy_kJ_per_mol": 37.0, "changing_bonds_ang": ["O–In 2.40", "O–H 1.19", "O–H 1.51", "O–H 1.04", "O–H 1.24"]}, {"between": ["the products' complex", "an intermediate with the bond whole, and a new group other than water on the metal"], "is_a_saddle": true, "energy_kJ_per_mol": 43.0, "changing_bonds_ang": ["O–In 3.31"]}]}, "starts_in_the_search": 11197, "series": ["In(OH)₂(H₂O) bound to a metal through O, in which what changes is the group that leaves", "In(OH)₂(H₂O)–OGa(OH)₂(H₂O) with each etchant"], "structures_ang": {"the separate cluster": ["O -1.987 -0.583 0.917", "Ga -0.627 -1.515 0.079", "O 0.881 -1.516 1.182", "O -0.945 -3.170 -0.645", "O -0.030 -0.272 -1.271", "In 0.489 1.699 -0.593", "O 1.682 2.751 -1.837", "O -1.184 2.180 0.454", "O 1.909 0.827 0.859", "H -1.589 1.315 0.685", "H 0.701 -1.820 2.084", "H -1.794 -3.199 -1.111", "H 0.607 -0.650 -1.900", "H 1.179 3.491 -2.214", "H -2.852 -0.763 0.518", "H 1.988 1.332 1.686", "H 1.570 -0.108 1.108"], "the reactants' complex": ["O 2.604 1.828 -1.403", "Ga 0.818 2.278 -1.699", "O 0.394 4.011 -2.095", "O -0.062 1.077 -2.834", "O 0.158 1.655 -0.017", "In 0.397 -0.424 0.536", "O 2.567 -0.134 0.293", "O 0.519 -2.531 1.164", "O 0.418 -0.004 2.692", "F -1.895 -2.916 1.629", "O -1.434 -1.484 3.776", "O 0.458 -1.155 -1.576", "O -1.788 -0.587 0.529", "O -2.509 0.175 -1.923", "H 3.119 1.722 -2.216", "H 0.978 4.635 -1.638", "H 3.031 0.111 1.111", "H 0.078 1.222 -3.781", "H 2.713 0.628 -0.372", "H -0.446 -2.832 1.354", "H -0.287 -0.552 3.179", "H 0.244 0.929 2.901", "H -2.042 -1.505 0.832", "H -1.115 -2.053 4.493", "H 0.869 -3.117 0.473", "H -1.666 -2.097 3.026", "H 0.301 -0.387 -2.211", "H 1.318 -1.538 -1.816", "H -0.741 1.964 0.177", "H -2.152 -0.391 -0.382", "H -1.687 0.578 -2.298", "H -3.160 0.893 -1.903"], "saddle 1": ["O 2.662 1.617 -1.497", "Ga 0.877 2.120 -1.662", "O 0.451 3.851 -2.074", "O 0.028 0.902 -2.803", "O 0.188 1.531 0.018", "In 0.205 -0.594 0.591", "O 2.413 -0.115 0.451", "O 1.190 -2.561 1.141", "O 0.183 -0.106 2.731", "F -1.286 -2.571 1.176", "O -1.462 -1.894 3.677", "O 0.197 -1.340 -1.486", "O -1.988 -0.247 0.394", "O -2.558 0.586 -2.047", "H 3.250 2.362 -1.306", "H 0.991 4.482 -1.575", "H 2.624 0.545 -0.287", "H 0.270 0.977 -3.738", "H 2.960 -0.899 0.284", "H 1.670 -2.540 1.987", "H -0.470 -0.701 3.227", "H -0.082 0.813 2.905", "H -2.304 -1.164 0.531", "H -2.351 -1.577 3.901", "H 0.319 -3.004 1.314", "H -1.530 -2.255 2.749", "H 0.166 -0.553 -2.124", "H 0.993 -1.851 -1.710", "H -0.675 1.924 0.222", "H -2.258 0.050 -0.530", "H -1.655 0.772 -2.414", "H -3.018 1.440 -2.046"], "intermediate 1": ["O -2.665 -0.152 -2.095", "Ga -0.806 -0.120 -2.199", "O -0.165 0.730 -3.688", "O -0.129 -1.833 -1.831", "O -0.362 0.716 -0.550", "In -1.076 -0.067 1.328", "O -0.721 2.000 2.126", "O -1.178 -2.172 0.548", "O 0.980 -0.647 1.938", "F -1.940 -0.625 3.094", "O 2.351 1.192 -0.524", "O -3.081 0.365 0.437", "O 2.114 -1.524 -0.341", "O 1.952 1.920 2.054", "H -3.090 0.441 -2.732", "H 0.779 0.550 -3.817", "H -1.058 2.134 3.028", "H -0.222 -2.478 -2.547", "H 0.265 2.146 2.173", "H -2.086 -2.513 0.495", "H 1.453 -1.045 1.153", "H 1.482 0.174 2.158", "H 1.363 -1.742 -0.955", "H 2.504 0.218 -0.557", "H -0.809 -2.202 -0.390", "H 2.783 1.568 -1.305", "H -3.058 0.178 -0.561", "H -3.798 -0.174 0.810", "H 0.589 0.978 -0.519", "H 2.737 -2.264 -0.387", "H 2.632 2.411 2.538", "H 2.259 1.839 1.118"], "saddle 2": ["O 3.665 2.040 -1.458", "Ga 1.917 1.585 -1.114", "O 0.612 2.693 -1.879", "O 1.637 -0.208 -1.604", "O 1.360 1.571 0.673", "In -1.101 0.420 0.952", "O -0.864 -0.580 -0.968", "O -1.396 2.253 -0.305", "O -3.368 0.489 0.539", "F -1.321 1.463 2.687", "O -0.876 -3.156 -0.092", "O 0.706 -0.587 1.853", "O -1.992 -1.545 1.763", "O 1.717 -2.343 0.060", "H 3.793 3.000 -1.459", "H 0.478 2.546 -2.827", "H 1.893 -0.393 -2.520", "H 0.082 -0.463 -1.312", "H -0.978 -1.555 -0.844", "H -1.120 -4.005 -0.489", "H -3.912 0.103 1.246", "H -3.715 1.384 0.389", "H -1.686 -1.725 2.667", "H 0.109 -3.125 -0.045", "H -0.644 2.451 -0.965", "H -1.493 3.052 0.238", "H 1.313 0.165 1.629", "H 1.043 -1.339 1.297", "H 1.363 2.451 1.079", "H -1.645 -2.290 1.207", "H 2.589 -2.740 0.200", "H 1.835 -1.609 -0.600"], "the products' complex": ["O 1.979 -1.494 -1.442", "Ga 0.390 -1.418 -2.419", "O -1.037 -1.502 -1.195", "O 0.122 -2.752 -3.661", "O 0.484 0.326 -3.096", "In 0.669 1.512 0.778", "O 1.147 1.990 -1.301", "O -0.082 1.328 2.876", "O -0.410 3.507 0.872", "F 2.402 2.374 1.449", "O -2.108 -0.321 2.484", "O -1.285 0.780 0.066", "O 1.481 -0.512 0.895", "O -0.579 -2.230 1.337", "H 2.311 -2.399 -1.346", "H -1.866 -1.787 -1.608", "H 0.866 1.314 -2.035", "H 0.758 -2.699 -4.390", "H 2.086 2.190 -1.446", "H 0.586 0.978 3.489", "H -0.334 4.019 0.049", "H -0.088 4.095 1.577", "H 0.792 -1.152 1.215", "H -1.679 -1.168 2.203", "H -0.860 0.699 2.912", "H -2.859 -0.550 3.051", "H -1.206 -0.078 -0.468", "H -1.838 0.531 0.841", "H -0.335 0.603 -3.533", "H 1.742 -0.882 -0.020", "H -0.453 -3.177 1.497", "H -0.796 -2.126 0.370"]}, "run_times": ["search by a learned potential (OrbMol-v2) plus a model of solvation (32 atoms): 1,053 s on 32 vCPUs (Intel Xeon).", "convergence of saddles, with the descents to their ends, by B3LYP-D4 in C-PCM water, in PySCF, 5 runs (32 atoms): 631 to 1,313 s each on 16 vCPUs (AMD EPYC).", "relaxation of the lowest candidates by B3LYP-D4 in C-PCM water, in PySCF, 3 runs (32 atoms): 683 to 1,221 s each on 16 vCPUs (AMD EPYC, Intel Xeon).", "search by a learned potential (OrbMol-v2) plus a model of solvation, 7 runs (15 to 32 atoms): 79 to 2,397 s each on 16 vCPUs (AMD EPYC, Intel Xeon).", "vibrations by B3LYP-D4 in C-PCM water, in PySCF, 6 runs (32 atoms): 1,087 to 1,469 s each on 32 vCPUs (AMD EPYC, Intel Xeon).", "def2-TZVPD single points in PySCF, in four functionals in SMD water, and in ωB97M-V also in C-PCM and a vacuum, 8 runs (32 atoms): 883 to 1,555 s each on 8 vCPUs (AMD EPYC, Intel Xeon).", "relaxation of the lowest candidates by B3LYP-D4 in C-PCM water, in PySCF, 6 runs (17 atoms): 57 to 318 s each on 8 vCPUs (AMD EPYC, Intel Xeon).", "vibrations by B3LYP-D4 in C-PCM water, in PySCF, 3 runs (17 atoms): 321 to 349 s each on 16 vCPUs (AMD EPYC, Intel Xeon).", "def2-TZVPD single points in PySCF, in four functionals in SMD water, and in ωB97M-V also in C-PCM and a vacuum, 7 runs (2 to 17 atoms): 11 to 508 s each on 4 vCPUs (AMD EPYC).", "relaxation of the lowest candidates by B3LYP-D4 in C-PCM water, in PySCF, 9 runs (2 to 15 atoms): 12 to 165 s each on 4 vCPUs (AMD EPYC, Intel Xeon).", "vibrations by B3LYP-D4 in C-PCM water, in PySCF, 4 runs (2 to 15 atoms): 7 to 311 s each on 4 vCPUs (AMD EPYC).", "search by a learned potential (OrbMol-v2) plus a model of solvation, 3 runs (2 to 10 atoms): 11 to 220 s each on 4 vCPUs (AMD EPYC)."]}